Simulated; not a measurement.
{"molecule": "AlCl(NH3)", "what": "The cross section and rate for the ionisation of amminechloroaluminium by electrons, with its polarisability, in the gas", "formula": "H3AlClN", "ligands": {"NH3": "ammine"}, "about": "Each species is calculated as one molecule in vacuum, in its lowest form found. Molecules are chosen to fill series, and some have never been made.", "series": ["The ions of MCl(NH3), in the gas", "The ions of Al(NH3)X, in the gas", "The ions of AlClL (L neutral), in the gas", "The ions of AlClₙ(NH3), in the gas"], "method": {"structure": "The lowest form found of the neutral, a singlet, from starts that the learned potential OrbMol-v2 proposed. It was relaxed in ωB97X-D3(BJ), in PySCF.", "cross_section": "The binary-encounter-Bethe (BEB) model of Kim and Rudd (Phys. Rev. A 50, 3954), a formula with no fitted constant, on the binding and kinetic energies of Hartree–Fock orbitals from PySCF 2.15.1. Those are in def2-TZVP. The level with the largest share (95%) of the orbital that ωB97X-D3(BJ)'s ion lacks is moved to ωB97M-V's vertical ionisation energy, as is any that lies above that, and the others keep Hartree–Fock's energies, which are often too deep. The rates depend strongly on those levels, so they're rougher than the peak. It's the total over all the ions that a collision gives, but leaves out excitation followed by autoionisation. Orbitals of like energies are listed together. Atoms beyond Ne have that basis uncontracted, and SBKJC core potentials, after Huo and Kim (Chem. Phys. Lett. 319, 576). Ionisation from those cores is left out.", "on_G₀W₀'s_levels": "The same sum, on ωB97X-D3(BJ)'s orbitals in that basis, with their binding energies from PySCF's G₀W₀ (density-fitted, by analytic continuation), and with no level moved. Each estimates a band of the photoelectron spectrum, without spin–orbit coupling, though beyond about 20 eV a real band often breaks up into satellites. Levels that DFT puts deeper than 40 eV only keep DFT's energies, and are marked so. A level's make-up is Löwdin's, in the free atoms' orbitals.", "dipole_and_polarisability": "ωB97M-V without its VV10 term, in PySCF, with all electrons in x2c-TZVPPall and diffuse functions. The polarisability is the electronic part alone, from the dipole in small static fields."}, "checks_against_measurements": ["On 13 measured peak cross sections of main-group molecules (etchants, CO2 and halides of Si, Ga, Ge and Sn), BEB on Hartree–Fock's levels is off by a mean of 1.54 Å² (20.6%), and it misses the limits that were set beforehand (20% in values, 50% in their differences, and 85% of those with the right sign). Its mean signed error is -9.8%, and its largest is 3.71 Å². Its differences between related molecules are 38% off, and 10 of the 11 that are clearly not zero have the right sign. On those 13, BEB on G₀W₀'s levels is off by 22.7%, and misses the limits too. On 7 more (alcohols, oxides of nitrogen and C2H2), which are too few to judge, the two are off by 12.5% and 20.6%, or 16.1% and 19.5% with a rough value for SiMe4.", "The rates, and the cross sections away from the peak, aren't checked.", "On 240 measured photoelectron bands up to 20 eV, of 50 small closed-shell molecules with no metal (matched in order), G₀W₀ is off by a mean of 0.24 eV (1.6%) and at most 1.0 eV, which passes the limit of 3% that was set beforehand. On 58 measured first bands of closed shells, many with heavy atoms, G₀W₀ is off by a mean of 0.15 eV (1.3%) and at most 0.5 eV, which passes the limit of 3% that was set beforehand. Radicals' aren't checked.", "On 16 measured polarisabilities (of hydrides, halides, three metallocenes and OsO4), ωB97M-V is off by a mean of 0.31 Å³ (3.6%), which passes the limit of 6% that was set beforehand, as do its trends. It had no case like this one, so this counts as unchecked."], "vertical_ionisation_energy_eV": {"ωB97M-V": 7.76, "PBE0-D3(BJ)": 7.6, "r²SCAN-D4": 7.44, "B2GP-PLYP-D3(BJ)": 7.62, "CCSD(T)": 7.75}, "Hartree–Fock_orbitals_[binding_eV,kinetic_eV,electrons]": [[7.4, 11.5, 2, "moved to the ionisation energy"], [11.6, 22.6, 4], [13.2, 25.1, 2], [15.8, 31.5, 2], [19.3, 36.0, 4], [28.1, 14.3, 2], [33.4, 49.0, 2], [425.1, 601.9, 2]], "BEB_cross_section_Å²": {"8 eV": 0.0963, "10 eV": 0.936, "12 eV": 1.73, "15 eV": 3.33, "20 eV": 5.56, "30 eV": 8.3, "50 eV": 10.0, "70 eV": 10.1, "100 eV": 9.37, "200 eV": 7.01, "500 eV": 3.95, "1000 eV": 2.35}, "its_peak": {"eV": 60, "Å²": 10.1}, "BEB_rate_coefficient_for_Maxwellian_electrons_m³_per_s": {"kT = 2 eV": {"value": 9.8e-16, "with_the_methods'_highest_and_lowest_ionisation_energies": [9.8e-16, 1.2e-15]}, "kT = 3 eV": {"value": 5.2e-15, "with_the_methods'_highest_and_lowest_ionisation_energies": [5.2e-15, 6e-15]}, "kT = 5 eV": {"value": 2.4e-14, "with_the_methods'_highest_and_lowest_ionisation_energies": [2.4e-14, 2.6e-14]}, "kT = 10 eV": {"value": 9.3e-14, "with_the_methods'_highest_and_lowest_ionisation_energies": [9.3e-14, 9.8e-14]}}, "on_G₀W₀'s_levels": {"G₀W₀_levels_[binding_eV,kinetic_eV,electrons,make-up]": [[7.7, 13.3, 2, "60% Al 3s, 20% Al 3p"], [11.0, 22.8, 4, "94% Cl 3p"], [12.4, 26.5, 2, "66% Cl 3p"], [14.6, 29.2, 2, "59% N 2p"], [18.4, 36.7, 4, "66% N 2p, 31% H 1s"], [23.6, 14.4, 2, "87% Cl 3s"], [29.4, 49.8, 2, "60% N 2s, 34% H 1s"], [393.7, 601.4, 2, "100% N 1s", "DFT's"]], "BEB_cross_section_Å²": {"8 eV": 0.102, "10 eV": 0.9, "12 eV": 1.84, "15 eV": 3.61, "20 eV": 6.06, "30 eV": 9.04, "50 eV": 10.9, "70 eV": 10.9, "100 eV": 10.1, "200 eV": 7.55, "500 eV": 4.23, "1000 eV": 2.52}, "its_peak": {"eV": 58, "Å²": 11.0}, "BEB_rate_coefficient_for_Maxwellian_electrons_m³_per_s": {"kT = 2 eV": 1e-15, "kT = 3 eV": 5.5e-15, "kT = 5 eV": 2.6e-14, "kT = 10 eV": 1e-13}, "agreement": "Its first level, at 7.74 eV, is within 1% of ωB97M-V's vertical ionisation energy. Its peak is 8% above that on Hartree–Fock's levels, and its rate at kT = 3 eV is 6% above theirs."}, "in_ωB97M-V": {"dipole_moment_D": 5.07, "mean_polarisability_Å³": 11.0}, "atoms_in_ωB97X-D3(BJ)_Å": "Al 0.000 0.000 0.000; Cl 1.913 -0.689 -0.864; N 0.566 -1.299 1.740; H 0.715 -2.240 1.384; H 1.467 -0.974 2.083; H -0.088 -1.339 2.515", "run_times": ["ωB97X-D3(BJ) relaxations of a neutral species, with its vibrations, and its single points in four functionals and with spin–orbit coupling, and its ions at that structure, its Hartree–Fock orbitals and its dipole in small fields, in PySCF (6 atoms): 190 s on 4 vCPUs (Intel Xeon).", "ωB97X-D3(BJ) single points of a neutral and its cation, with the neutral's Hartree–Fock orbitals and G0W0 levels, in PySCF (6 atoms): 35 s on 4 vCPUs (Intel Xeon)."]}